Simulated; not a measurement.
{"formula": "MnCl2·H2O", "space_group": "Pnma", "property": "refractive index and optical absorption", "method": {"name": "r²SCAN+U+rVV10 by independent particles, moved to HSE06's gap, without excitons, local fields, phonons or spin–orbit coupling", "program": "dft", "known_error": "We have no test on magnets, and in our tests on 54 other crystals with direct gaps over 1.2 eV, it missed the refractive index measured below the gap by 3% on average."}, "notes": ["In a magnet one shift for all transitions is crude, and those within an ion's own shell, which colour many such crystals, are missing. Local fields would lower the index and the absorption most for light polarised perpendicular to its chains.", "The onsets share the error of HSE06's gap. We have no test on such salts of divalent manganese, and in our tests on ten ionic halides without moments, to which it gave 4 to 6 eV, HSE06 was 1.1 to 2.6 eV narrower than the measured band gap.", "Coordinates of k are in the reciprocal axes of the conventional cell.", "The remaining notes are on the crystal's structure and ground state.", "In our tests on five chlorides and bromides, the gap in r²SCAN with a U was up to 1.5 eV too narrow.", "r²SCAN+U+rVV10 can choose the wrong magnetic order, or give one to a crystal that really has none."], "caution": "The crystal's structure or ground state is in some doubt; see the notes after the results.", "structure": {"cell": {"a": 8.958, "b": 3.669, "c": 11.35}, "sites": [["Mn", "4c", 0.1835, 0.25, 0.0193], ["O", "4c", 0.3399, 0.25, 0.1572], ["H", "4c", 0.3136, 0.25, 0.2403], ["H", "4c", 0.4478, 0.25, 0.1496], ["Cl", "4c", 0.1855, 0.25, 0.4085], ["Cl", "4c", 0.4657, 0.25, 0.6287]], "relaxed_in": "r²SCAN+U+rVV10 (U = 1.7 eV on Mn)", "starting_structure": "a measured one, of the deuterated compound, from the Crystallography Open Database"}, "values": {"refractive_index_at_long_wavelengths": 1.71, "electronic_permittivity": 2.92, "refractive_index_at_589_nm": 1.73, "refractive_index_at_589_nm_by_polarisation": {"along a": 1.74, "along b": 1.73, "along c": 1.72}, "birefringence_at_long_wavelengths": 0.021, "birefringence_at_589_nm": 0.022, "abbe_number": 45, "onset_of_direct_absorption_at_1_per_μm_eV": 5.67, "onset_above_band_gap_eV": 0.77, "onset_of_direct_absorption_at_10_per_μm_eV": 6.73, "direct_absorption_at_589_nm_per_μm": 0, "efficiency_of_an_ideal_solar_cell_0.5_μm_thick_by_direct_absorption_percent": 0.0}, "ground_state": {"method": "r²SCAN+U+rVV10", "program": "dft", "energy_above_hull_meV_per_atom": 0, "magnetic_order": "antiferromagnetic", "kind_of_order_is_decided_in_this_method": false}, "notes_on_the_results": {"notes": ["Every transition is moved up by 0.77 eV, which makes the least direct gap 4.91 eV, as in HSE06. The band gap in HSE06 is 4.89 eV, and without phonons nothing is absorbed between the two.", "The transition across r²SCAN+U+rVV10's least direct gap, at the zone-boundary point k = (0, 0, 0.5), is forbidden or nearly so: its Kane energy 2|p|²/m is under 0.01 eV. The first transition at that point whose mean Kane energy is 1 eV or more lies 1.65 eV higher.", "Direct absorption that is under 1 per μm, but can still matter in a thick piece, begins at the least direct gap of 4.91 eV.", "Some polarisation reaches 1 per μm at 5.62 eV, and at 5.92 eV all of them do, a spread of 0.30 eV. By axis, it is first reached at 5.90 eV along a, 5.70 eV along b and 5.62 eV along c.", "Up to 12 eV, the mean ε₂, smoothed, has peaks of 3.5 at 8.3 eV, 3.4 at 9.8 eV and 3.8 at 10.9 eV.", "The remaining notes are on the crystal's structure and ground state.", "The magnetic order is undecided, since the lowest states are too close to rank with confidence.", "The gap depends on the order: in r²SCAN+U+rVV10 and on the same k-points, another state, with a net moment of 5.0 μB per formula unit, has a gap that is 0.05 eV narrower."]}, "run_times": {"this_property": ["HSE06 single point with band energies (24 atoms, 20 k-points, bands at 4 k-points, spin-polarised): 4.5 min on 16 vCPUs (AMD EPYC).", "r²SCAN+U+rVV10 single point with independent-particle optics, 2 runs (24 atoms, 120 k-points, spin-polarised): 36 s (1 k-point for the optics, 64 empty bands) and 23 min (98 empty bands) on 16 vCPUs (AMD EPYC).", "Together these used 7.6 vCPU-hours."]}}